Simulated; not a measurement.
{"formula": "HfMoO4", "space_group": "I4_1/amd", "property": "electric field gradients and quadrupole couplings", "method": {"name": "r²SCAN+U (U = 2.7 eV on Mo)", "program": "dft", "known_error": "In our tests on 74 crystals, none a known magnet or with a U, 83 quadrupole couplings lay typically 10% from the measured ones, but small ones can be far off, and in four salts with nearly degenerate d orbitals Fe's Mössbauer splittings were mostly 1.6 to 3 times too large."}, "notes": ["The gradients are for atoms at rest. Vzz is the tensor's principal value of largest size. A coupling is the size of eQVzz/h, for the isotope's tabulated quadrupole moment Q (Stone, IAEA, INDC(NDS)-0833, 2021).", "Spin–orbit coupling is left out, which can move the gradients at and beside Hf. In our tests it moved some heavy elements' by next to nothing, and Bi's in Bi₂Se₃ by over half.", "The gradients are those of the magnetic state, whose order, uneven filling of the orbitals or slight distortion can give a site a gradient or an asymmetry that the structure's symmetry forbids. Where it makes a site's atoms differ, the largest is given. An NQR line leaves out the hyperfine field of that order, which would split it.", "The remaining notes are on the crystal's structure and ground state.", "The gap in r²SCAN+U may be too narrow, but a U on Mo or W can also open a gap in a crystal that is really a metal.", "r²SCAN+U can choose the wrong magnetic order, or give one to a crystal that really has none."], "caution": "Some of these results are doubtful; see the notes after them.", "values": {"sites": {"Hf": {"Vzz_1e21_V_per_m2": 2.68, "asymmetry": 0.0, "isotope": "177Hf", "quadrupole_coupling_size_MHz": 219, "highest_NQR_line_MHz": 46.9}, "Mo": {"Vzz_1e21_V_per_m2": -1.49, "asymmetry": 0.0, "isotope": "95Mo", "quadrupole_coupling_size_MHz": 0.795, "highest_NQR_line_MHz": 0.239}, "O": {"Vzz_1e21_V_per_m2": -3.22, "asymmetry": 0.93, "Vzz_axis": "at 90° to its shortest bond (to Mo)", "isotope": "17O", "quadrupole_coupling_size_MHz": 1.99, "highest_NQR_line_MHz": 0.533}}}, "structure": {"origin_choice": 2, "cell": {"a": 5.002, "c": 10.005}, "sites": [["Hf", "4a", 0, 0.75, 0.125], ["Mo", "4b", 0, 0.25, 0.375], ["O", "16f", 0.2544, 0, 0]], "relaxed_in": "r²SCAN+U (U = 2.7 eV on Mo)", "starting_structure": "a calculated one from the Alexandria database"}, "ground_state": {"method": "r²SCAN+U", "program": "dft", "energy_above_hull_meV_per_atom": 50, "magnetic_order": "ferromagnetic"}, "notes_on_the_results": {"notes": ["By Löwdin's projections, O's p orbital along the axis of Vzz holds 1.71 electrons, and the two across it 1.64 each on average. These counts move charge from anions to cations, so they compare only between sites with like neighbours, and to about 0.03 electron. In our tests an imbalance of under 0.2 electron followed the gradient poorly.", "Where the asymmetry is near 1, Vzz's sign and axis say little.", "The remaining notes are on the crystal's structure and ground state.", "The gap depends on the magnetic order: on the k-points of the final runs in r²SCAN+U, an order with opposed spins at +1.9 meV per Mo has a gap about 0.4 eV wider than the given order's.", "The electrons with a U may settle in several states, and this is the lowest that a search found in this cell."]}, "run_times": {"this_property": ["r²SCAN+U single point with electric field gradients (12 atoms, 288 k-points, spin-polarised): 32 s on 4 vCPUs (AMD EPYC).", "r²SCAN+U single point (12 atoms, 288 k-points, spin-polarised): 37 s on 4 vCPUs (AMD EPYC).", "Together these used 4.6 vCPU-minutes."]}}